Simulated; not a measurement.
{"molecule": "MnCp(CO)(N2)", "what": "The cross section and rate for the ionisation of carbonyl(cyclopentadienyl)(dinitrogen)manganese by electrons, with its polarisability, in the gas", "formula": "C6H5MnN2O", "ligands": {"Cp": "cyclopentadienyl", "CO": "carbonyl", "N2": "dinitrogen"}, "about": "Each species is calculated as one molecule in vacuum, in its lowest form found. Molecules are chosen to fill series, and some have never been made.", "series": ["The ions of MCp(CO)(N2), in the gas", "The ions of MnCp(CO)L (L neutral), in the gas"], "method": {"structure": "The lowest form found of the neutral, a triplet, from starts that the learned potential OrbMol-v2 proposed. It was relaxed in ωB97X-D3(BJ), in PySCF.", "cross_section": "The binary-encounter-Bethe (BEB) model of Kim and Rudd (Phys. Rev. A 50, 3954), a formula with no fitted constant, on the binding and kinetic energies of Hartree–Fock orbitals from PySCF 2.15.1. Those are in def2-TZVP. The level with the largest share (90%) of the orbital that ωB97X-D3(BJ)'s ion lacks is moved to ωB97M-V's vertical ionisation energy, as is any that lies above that, and the others keep Hartree–Fock's energies, which are often too deep. The rates depend strongly on those levels, so they're rougher than the peak. It's the total over all the ions that a collision gives, but leaves out excitation followed by autoionisation. Orbitals of like energies are listed together. Atoms beyond Ne have that basis uncontracted, and SBKJC core potentials, after Huo and Kim (Chem. Phys. Lett. 319, 576). Ionisation from those cores is left out.", "on_G₀W₀'s_levels": "The same sum, on ωB97X-D3(BJ)'s orbitals in that basis, with their binding energies from PySCF's G₀W₀ (density-fitted, by analytic continuation), and with no level moved. Each estimates a band of the photoelectron spectrum, without spin–orbit coupling, though beyond about 20 eV a real band often breaks up into satellites. Levels that DFT puts deeper than 40 eV only keep DFT's energies, and are marked so. A level's make-up is Löwdin's, in the free atoms' orbitals. Each spin has levels of its own, which only roughly stand for the ion's multiplets.", "dipole_and_polarisability": "ωB97M-V without its VV10 term, in PySCF, with all electrons in x2c-TZVPPall and diffuse functions. The polarisability is the electronic part alone, from the dipole in small static fields."}, "checks_against_measurements": ["On 1 measured peak cross section of a transition metal's compound, BEB on Hartree–Fock's levels is off by 0.30 Å² (2.0%), but that is too few to judge. BEB on G₀W₀'s levels is off by 9.7%.", "The rates, and the cross sections away from the peak, aren't checked.", "On 23 measured first photoelectron bands of transition metals' compounds (mostly closed shells), G₀W₀ is off by a mean of 0.25 eV (2.6%) and at most 0.7 eV, which passes the limit of 5% that was set beforehand. Their deeper levels aren't checked.", "On 16 measured polarisabilities (of hydrides, halides, three metallocenes and OsO4), ωB97M-V is off by a mean of 0.31 Å³ (3.6%), which passes the limit of 6% that was set beforehand, as do its trends. It had no case like this one, so this counts as unchecked."], "doubts": ["Some of these results are doubtful; see the notes after them."], "vertical_ionisation_energy_eV": {"ωB97M-V": 6.63, "PBE0-D3(BJ)": 6.71, "r²SCAN-D4": 7.01, "B2GP-PLYP-D3(BJ)": 6.55}, "Hartree–Fock_orbitals_[binding_eV,kinetic_eV,electrons]": [[6.2, 58.6, 1, "moved to the ionisation energy"], [8.2, 100.5, 1, "moved to the ionisation energy"], [8.5, 43.2, 1], [9.5, 35.4, 2], [9.6, 44.4, 1], [13.3, 109.1, 1], [13.4, 142.8, 1], [14.1, 87.8, 1], [14.4, 99.3, 1], [14.5, 34.9, 3], [14.6, 67.2, 1], [14.7, 50.3, 1], [15.0, 59.4, 1], [15.3, 35.1, 3], [15.6, 57.7, 1], [15.8, 96.2, 1], [16.2, 78.4, 1], [16.5, 54.4, 3], [17.0, 52.2, 1], [17.5, 44.0, 1], [17.7, 54.2, 2], [18.1, 44.7, 1], [18.6, 57.2, 2], [19.5, 26.3, 1], [19.7, 34.5, 1], [20.2, 60.2, 1], [20.4, 36.3, 3], [20.4, 44.4, 1], [21.1, 65.7, 1], [23.2, 61.2, 2], [26.5, 41.6, 4], [32.2, 38.4, 2], [39.4, 76.9, 2], [40.6, 69.3, 2], [62.2, 92.2, 2], [64.2, 91.9, 1], [70.3, 94.0, 1], [72.2, 94.4, 2], [101.3, 50.5, 1], [108.6, 51.2, 1], [306.2, 435.9, 12], [427.3, 602.0, 4], [560.4, 794.4, 2]], "BEB_cross_section_Å²": {"8 eV": 0.255, "10 eV": 0.831, "12 eV": 1.71, "15 eV": 2.94, "20 eV": 6.03, "30 eV": 11.7, "50 eV": 16.9, "70 eV": 18.5, "100 eV": 18.7, "200 eV": 15.7, "500 eV": 9.66, "1000 eV": 5.99}, "its_peak": {"eV": 86, "Å²": 18.8}, "BEB_rate_coefficient_for_Maxwellian_electrons_m³_per_s": {"kT = 2 eV": {"value": 1e-15, "with_the_methods'_highest_and_lowest_ionisation_energies": [8.6e-16, 1e-15]}, "kT = 3 eV": {"value": 5.3e-15, "with_the_methods'_highest_and_lowest_ionisation_energies": [4.8e-15, 5.4e-15]}, "kT = 5 eV": {"value": 2.6e-14, "with_the_methods'_highest_and_lowest_ionisation_energies": [2.5e-14, 2.7e-14]}, "kT = 10 eV": {"value": 1.2e-13, "with_the_methods'_highest_and_lowest_ionisation_energies": [1.2e-13, 1.2e-13]}}, "on_G₀W₀'s_levels": {"G₀W₀_levels_[binding_eV,kinetic_eV,electrons,make-up]": [[6.6, 119.2, 1, "74% Mn 3d"], [6.9, 114.8, 1, "70% Mn 3d"], [7.2, 82.2, 1, "55% C 2p, 32% Mn 3d"], [7.9, 138.3, 1, "85% Mn 3d"], [8.1, 127.6, 1, "73% Mn 3d"], [8.4, 144.2, 1, "85% Mn 3d"], [9.2, 40.2, 2, "86% C 2p"], [9.2, 59.0, 1, "71% C 2p, 24% Mn 3d"], [9.8, 93.1, 1, "50% Mn 3d, 45% C 2p"], [13.1, 38.3, 5, "75% C 2p"], [13.3, 37.3, 1, "77% C 2p"], [13.9, 36.0, 4, "70% C 2p, 24% H 1s"], [14.6, 53.7, 4, "54% O 2p, 31% C 2p"], [14.7, 51.7, 1, "37% C 2p, 33% O 2p"], [14.8, 50.8, 1, "50% O 2p, 36% C 2p"], [16.0, 56.0, 2, "56% N 2p, 29% N 2s"], [16.5, 46.8, 4, "94% N 2p"], [17.7, 28.2, 2, "54% C 2p, 29% H 1s"], [18.0, 60.1, 2, "36% O 2p, 22% C 2s"], [18.1, 36.9, 2, "48% C 2p, 25% C 2s"], [18.1, 44.3, 2, "38% C 2p, 24% C 2s"], [19.8, 62.0, 2, "46% N 2s, 43% N 2p"], [22.6, 42.4, 4, "55% C 2s, 30% C 2p"], [27.1, 39.2, 2, "62% C 2s, 25% C 2p"], [33.5, 78.1, 2, "58% O 2s"], [34.7, 70.6, 2, "68% N 2s, 28% N 2p"], [55.7, 92.4, 2, "98% Mn 3p", "DFT's"], [56.5, 92.0, 1, "98% Mn 3p", "DFT's"], [58.7, 93.2, 3, "98% Mn 3p", "DFT's"], [88.7, 50.4, 1, "96% Mn 3s", "DFT's"], [91.2, 50.7, 1, "96% Mn 3s", "DFT's"], [280.3, 435.4, 12, "99% C 1s", "DFT's"], [395.5, 601.2, 4, "100% N 1s", "DFT's"], [524.3, 793.7, 2, "100% O 1s", "DFT's"]], "BEB_cross_section_Å²": {"8 eV": 0.214, "10 eV": 0.96, "12 eV": 1.98, "15 eV": 3.8, "20 eV": 7.99, "30 eV": 14.7, "50 eV": 20.6, "70 eV": 22.3, "100 eV": 22.3, "200 eV": 18.5, "500 eV": 11.4, "1000 eV": 7.04}, "its_peak": {"eV": 82, "Å²": 22.5}, "BEB_rate_coefficient_for_Maxwellian_electrons_m³_per_s": {"kT = 2 eV": 1.2e-15, "kT = 3 eV": 6.4e-15, "kT = 5 eV": 3.3e-14, "kT = 10 eV": 1.5e-13}, "agreement": "Its first level, at 6.59 eV, is within 1% of ωB97M-V's vertical ionisation energy. Its peak is 20% above that on Hartree–Fock's levels, and its rate at kT = 3 eV is 21% above theirs."}, "in_ωB97M-V": {"dipole_moment_D": 1.92, "mean_polarisability_Å³": 17.3}, "atoms_in_ωB97X-D3(BJ)_Å": "Mn 0.000 0.000 0.000; C 1.369 1.188 1.151; C 1.643 -0.171 1.450; C 2.021 -0.823 0.241; C 2.041 0.148 -0.801; C 1.618 1.388 -0.255; H 1.068 1.959 1.860; H 1.539 -0.648 2.426; H 2.287 -1.876 0.139; H 2.294 -0.041 -1.844; H 1.537 2.335 -0.787; C -1.342 1.209 -0.062; O -2.121 2.057 -0.077; N -0.953 -1.624 -0.404; N -1.467 -2.567 -0.631", "notes_on_the_results": {"doubts": ["The methods disagree on the spin of MnCp(CO)(N2): the singlet is lower in B2GP-PLYP-D3(BJ), by up to 0.18 eV. The relaxed MnCp(CO)(N2) is taken as the triplet in every method.", "In the reference determinant of B2GP-PLYP-D3(BJ), MnCp(CO)(N2) is a mixture of spins (⟨S²⟩ is 2.50, against 2.00 for a pure triplet), which makes B2GP-PLYP-D3(BJ) less sure."]}, "run_times": ["ωB97X-D3(BJ) relaxations of a neutral species, with its vibrations, and its single points in four functionals and with spin–orbit coupling, and its ions at that structure, its Hartree–Fock orbitals and its dipole in small fields, in PySCF (15 atoms): 2,937 s on 8 vCPUs (AMD EPYC).", "ωB97X-D3(BJ) single points of a neutral and its cation, with the neutral's Hartree–Fock orbitals and G0W0 levels, in PySCF (15 atoms): 540 s on 8 vCPUs (AMD EPYC)."]}